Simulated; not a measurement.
{"formula": "C6H6Cl2FeN2S2", "space_group": "C2/c", "property": "surface energy and band edges", "of": {"face": "(0 0 1)", "termination": "S, with H at 0.22 Å beneath it as cut"}, "method": {"name": "r²SCAN+rVV10 on a slab, with HSE06 for the band edges that are marked so", "program": "dft", "known_error": "Magnets with a gap are untested, and on ten faces of other crystals ionisation energies were on average 0.8 eV too low in r²SCAN and 0.4 eV off in HSE06, and up to 1.7 and 1.1 too low."}, "notes": ["The slab was started in the crystal's magnetic order, and no other was tried at the face.", "Layers, chains or molecules can stay where the learned potential left them, with forces under the limit, so the outer atoms' moves are unsure.", "The moments are sizes, for each element's outermost atoms, however deep those lie. Each is within a sphere whose radius is about 0.4 of its atom's shortest bond, so a change in that bond at the face changes the value by that alone.", "The cut breaks no bond between nearest neighbours.", "The slab's atoms weren't shaken in DFT, so any distortion that orders the orbitals at the face may have been missed. In our tests with a U on six faces whose ions have a choice of orbitals, shaking lowered two surface energies, by 12 and 23%.", "The slab is bare and stoichiometric. A learned potential (PET-OMat) chose its cut and starting positions, from which r²SCAN+rVV10 relaxed it, with its middle held. A reconstruction may have been missed.", "The remaining notes are on the crystal's structure and ground state.", "Without a U, the gap in r²SCAN+rVV10 of a compound with moments on an open d shell can be several times too narrow.", "r²SCAN+rVV10 can choose the wrong magnetic order, or give one to a crystal that really has none."], "structure": {"cell": {"a": 17.632, "b": 3.615, "c": 14.731, "beta": 95.48}, "sites": [["Fe", "4e", 0, 0.0394, 0.25], ["C", "8f", 0.0854, 0.1281, 0.0789], ["C", "8f", 0.1652, 0.0657, 0.6942], ["C", "8f", 0.2143, 0.0572, 0.6283], ["N", "8f", 0.092, 0.0394, 0.1659], ["H", "8f", 0.0331, 0.2259, 0.0428], ["H", "8f", 0.1788, 0.1486, 0.7643], ["H", "8f", 0.2257, 0.376, 0.3662], ["S", "8f", 0.1674, 0.0855, 0.0275], ["Cl", "8f", 0.064, 0.4632, 0.8468]], "relaxed_in": "r²SCAN+rVV10", "starting_structure": "a measured one from the Crystallography Open Database", "slab": {"atoms": 152, "thickness_A": 29.3, "surface_cell": {"a": 7.23, "b": 9.0, "gamma": 101.6}}}, "values": {"surface_energy_J_per_m2": 0.15, "ionisation_energy_eV": 3.73, "electron_affinity_eV": 2.66, "ionisation_energy_hse06_eV": 4.87, "electron_affinity_hse06_eV": 1.87, "gap_at_face_eV": 1.07, "tensile_surface_stress_averaged_over_directions_N_per_m": 0.1, "outer_atoms_move_out_from_slab_middle_A": {"S": 0.05}, "moment_within_spheres_of_topmost_atoms_μB": {"Fe": 3.43}, "their_moment_within_spheres_in_the_crystal_μB": {"Fe": 3.44}}, "ground_state": {"method": "r²SCAN+rVV10", "program": "dft", "energy_above_hull_meV_per_atom": 281, "magnetic_order": "antiferromagnetic"}, "notes_on_the_results": {"notes": ["The remaining notes are on the crystal's structure and ground state.", "Its volume ends 5% smaller than in the measured structure from which it began. The calculation leaves out thermal and zero-point expansion."]}, "run_times": {"this_property": ["The learned potential PET-OMat, first guess at the structure, which DFT may not use (76 atoms): 30 s on 4 vCPUs (AMD EPYC).", "The learned potential PET-OMat, screening and relaxations of candidate slabs, 6 runs: from 8 s (at most 96 atoms) to 31 min (at most 200 atoms, 7 faces) on 16 vCPUs, summing to 50 min.", "r²SCAN+rVV10 relaxation in a fixed cell, 6 runs (spin-polarised, cell with vacuum): from 1.7 min (76 atoms, 6 k-points, 8 steps) to 6.1 min (152 atoms, 6 k-points, 7 steps) on 16 vCPUs (AMD EPYC), summing to 23 min.", "r²SCAN+rVV10 single point, 14 runs (spin-polarised): from 29 s (76 atoms, 18 k-points) to 6.1 min (228 atoms, 8 k-points, cell with vacuum) on 16 vCPUs (AMD EPYC), summing to 31 min.", "r²SCAN+rVV10 single point with band energies, 4 runs (spin-polarised): from 31 s (76 atoms, 8 k-points, bands at 1 k-point) to 11 min (228 atoms, 8 k-points, bands at 17 k-points, cell with vacuum) on 16 vCPUs (AMD EPYC), summing to 23 min.", "HSE06 single point with band energies (76 atoms, 9 k-points, bands at 1 k-point, spin-polarised): 3.6 min on 32 vCPUs (AMD EPYC).", "HSE06 single point, 3 runs (spin-polarised, cell with vacuum): from 7.8 min (76 atoms, 6 k-points) to 27 min (152 atoms, 3 k-points) on 16 vCPUs (AMD EPYC), summing to 50 min.", "Together these used 49 vCPU-hours.", "These runs were for 3 cuts of its faces together."]}}